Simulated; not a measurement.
{"formula": "ZnGa3ON3", "space_group": "P1", "property": "point defect", "of": {"defect": "Ga on Zn's site", "site": ["Zn", "1a", 0.4902, 0.496, 0.4992]}, "method": {"name": "HSE06 supercell at one k-point, with the atoms held where r²SCAN left them after a search in PBEsol, and corrected for its size", "program": "VASP 6.6.1, with our DFT code for the band gap and the permittivities, and pydefect 0.10.1 for the correction"}, "notes": ["Only the nearest neighbours are listed, so longer bonds may be left out.", "The remaining notes are on the crystal's structure and ground state.", "The gap of an oxide of Zn, Cd, In or tetravalent Sn in r²SCAN is often half the real one."], "caution": "Some of these results are doubtful; see the notes after them.", "structure": {"cell": {"a": 6.395, "b": 6.395, "c": 10.393, "alpha": 90.03, "beta": 90.05, "gamma": 119.99}, "sites": [["Zn", "1a", 0, 0, 0], ["Zn", "1a", 0.1609, 0.8238, 0.2469], ["Zn", "1a", 0.4902, 0.496, 0.4992], ["Zn", "1a", 0.6615, 0.8387, 0.7503], ["Ga", "1a", 0.1494, 0.3239, 0.7559], ["Ga", "1a", 0.1569, 0.3376, 0.2557], ["Ga", "1a", 0.1579, 0.8303, 0.7543], ["Ga", "1a", 0.4832, 0.9973, 0.0055], ["Ga", "1a", 0.4829, 0.487, 0.0044], ["Ga", "1a", 0.5011, 0.0031, 0.5057], ["Ga", "1a", 0.6481, 0.828, 0.2561], ["Ga", "1a", 0.6577, 0.3231, 0.7541], ["Ga", "1a", 0.6584, 0.3285, 0.2543], ["Ga", "1a", 0.983, 0.4841, 0.5039], ["Ga", "1a", 0.985, 0.0023, 0.5061], ["Ga", "1a", 0.9913, 0.4963, 0.0042], ["O", "1a", 0.1554, 0.8286, 0.4501], ["O", "1a", 0.4846, 0.4846, 0.7016], ["O", "1a", 0.6442, 0.8216, 0.9498], ["O", "1a", 0.9831, 1.0011, 0.1995], ["N", "1a", 0.1498, 0.326, 0.4403], ["N", "1a", 0.1599, 0.338, 0.9402], ["N", "1a", 0.16, 0.8228, 0.9407], ["N", "1a", 0.4841, 0.9993, 0.69], ["N", "1a", 0.4898, 0.4957, 0.1915], ["N", "1a", 0.4992, 0.0016, 0.1899], ["N", "1a", 0.6564, 0.3294, 0.9406], ["N", "1a", 0.6594, 0.3262, 0.4404], ["N", "1a", 0.6602, 0.8367, 0.441], ["N", "1a", 0.9837, 0.4865, 0.19], ["N", "1a", 0.9896, 0.4962, 0.6905], ["N", "1a", 0.9998, 0.9996, 0.6908]], "relaxed_in": "r²SCAN", "starting_structure": "a calculated one from the Open Quantum Materials Database"}, "values": {"host_band_gap_eV": 2.61, "stable_charges": [1, 0], "transition_levels": [{"charges": "+1/0", "above_valence_band_eV": 2.58, "below_conduction_band_eV": 0.03, "kind": "shallow donor"}]}, "ground_state": {"method": "r²SCAN", "program": "our DFT code", "energy_above_hull_meV_per_atom": 32, "magnetic_order": "none"}, "notes_on_the_results": {"notes": ["Charges from +1 to −1 were calculated, in a supercell of 96 atoms whose images lie 11.1 Å apart. There, at one mean-value k-point, away from Γ, VASP relaxed 13 defect structures with PBEsol, and then, with r²SCAN, the best at each charge that the defect held. A relaxation stops, often at its first step in the second functional, once it is predicted to gain under 4 meV more in the first or 8 meV in the second, and that gain is counted. One that runs out of steps may have up to 50 meV left. The size correction (after Kumagai and Oba) uses a static permittivity of 9.6 to 10.9 by axis. Of three sites it is on the one that is lowest at a charge of +1, by 0.33 and 0.37 eV in PBEsol. Its other charges were started only there, and on another site its levels may differ. Of the four sites that Zn has, only three were calculated.", "VASP then ran HSE06 on two of the defect's structures and on the perfect cell, with the atoms held. Those are the states that were stable in r²SCAN or might become so, and the hybrid hasn't tested any other charge. The valence-band top is the perfect cell's highest level, moved by r²SCAN's step from its k-point to the true top, and the gap of 2.6 eV is HSE06's by our DFT code.", "As the Fermi level rises through the gap, the defect's charge goes from +1 to 0. (+1/0) is shallow: no deeper state of its electron was found, and a hydrogen-like model with a calculated band mass of 0.19 free-electron masses binds it by roughly 0.026 eV. No negative state was found to be stable in the gap.", "Counting from the valence-band top, the study from r²SCAN's energies, in the same gap, has (+1/0) shallow, about 0.026 eV from the conduction-band bottom by a hydrogen-like model.", "At a charge of +1, it has 3 N at 1.91 Å and 1 O at 1.98 Å, where Zn had 3 N at 1.98 Å and 1 O at 2.10 Å.", "In HSE06 some of the charge is in a band at a charge of 0, so that state is left out.", "At a charge of −1 the extra electrons spread widely from each of the search's usual starting structures that settled in PBEsol, whose conduction band lies too low. So four distorted starting structures were relaxed again at a k-point where that band lies 0.74 eV higher. The lowest structure that kept those electrons localised was relaxed in r²SCAN at the usual k-point, and kept them there too.", "These further numbers aren't settled. A state at a charge of 0 isn't counted, since some of the charge is in a band. If it is counted, then by HSE06's own states, at +1 and 0, (+1/0) lies 0.68 eV inside the conduction band. The energy of so spread an electron depends on the cell. At its one k-point, the perfect crystal's lowest empty level lies 1.01 eV above the conduction-band bottom, and the electron gains up to 0.12 eV by exchange with itself.", "A shallow level's depth isn't the hybrid's own, since the model takes its mass and permittivity from the study in r²SCAN. HSE06 often makes so wide a gap too narrow, by a few tenths of an eV or, in the widest, by over 2 eV, so levels may lie further from one edge or both than is given, and one just inside the true gap may be missed."], "on_the_method": {"known_error": "This sort of defect wasn't checked systematically, but donors' levels deeper than 0.1 eV were 0.3 eV from measured ones on average, and anion vacancies' 0.5 eV."}}, "run_times": {"this_property": ["Our DFT code, r²SCAN single point (32 atoms, 32 k-points): 27 s on 4 vCPUs (Intel Xeon 6975P-C).", "Our DFT code, HSE06 single point (32 atoms, 32 k-points): 8.1 min on 16 vCPUs (AMD EPYC).", "Our DFT code, r²SCAN single point with band energies (32 atoms, 60 k-points, bands at 4 k-points): 56 s on 16 vCPUs (Intel Xeon).", "Our DFT code, r²SCAN DFPT Γ-point phonons, permittivity and Born charges with their ground state (32 atoms, 60 k-points, 120-point k-mesh for the density and further k-points of its own for the field's response): 13 min on 16 vCPUs (AMD EPYC).", "pydefect, finite-size charge corrections, 14 runs: 2 to 3 s each on 4 vCPUs, summing to 33 s.", "Its runs, timed or not, include those on the perfect crystal, and the semilocal search for the defect's structures."]}}